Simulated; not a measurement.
{"formula": "Cs2ReBr5Cl", "space_group": "I4mm", "property": "orbital make-up of the electronic states", "method": {"name": "r²SCAN+rVV10, with Löwdin's projections of the states", "program": "our DFT code", "known_error": "In our tests on 61 crystals, our DFT code and VASP agreed within 0.05 eV on a centre and 1 point on a share nine times in ten, but another choice of orbitals often changes a share by 10 to 60% of itself, and typically moves a centre by 0.1 eV, or by 0.3 for an early metal's d and 0.7 for a metal's p."}, "notes": ["Our DFT code projects the states on free atoms' orbitals, made orthogonal by Löwdin's method, and our own script averages over energy, so counts and shares are approximate.", "A shell's centre is the mean energy of the middle 80% of its filled states, over all its element's atoms, and its marks are the means around their 10% and 90% points. Its count includes its share of the bonds, so a formally empty shell has one too.", "Energies are from the valence-band top, and states are counted down to −12 eV, or −17 for Cs 5p, Br 4p and Cl 3p. A shell may have gaps between its marks, so its centre is a mean and needn't be a level. Weight in a distant band can pull a mark far out, and the centre too.", "The shares of the highest filled and the lowest empty state are means over any states that are degenerate with them. Those within 0.3 eV can differ, since a flatter band nearby can outweigh that state.", "The rest of the states lies in shells that aren't named, such as most elements' outer s, or in no orbital, as between the atoms. Most metals' empty p shells aren't projected on, so their neighbours' counts and shares take in part of that weight.", "The empty d shell of Cs isn't projected on, so the other atoms' shares take in part of that weight.", "These states are calculated without spin–orbit coupling, which would split Br 4p, Cs 5p and Re 5d.", "The remaining notes are on the crystal's structure and ground state.", "Without a U, the gap in r²SCAN+rVV10 of a compound with moments on an open d shell can be several times too narrow.", "With spin–orbit coupling a gap in r²SCAN+rVV10 is usually too narrow, so it needn't be nearer the real one than the gap without.", "The magnetic orders were compared without spin–orbit coupling, which is strong on Re, and can change which is lowest.", "r²SCAN+rVV10 can choose the wrong magnetic order, or give one to a crystal that really has none."], "values": {"filled_shells": {"Cs 5p": {"electrons_per_atom": 6.0, "centre_eV": -7.08, "lower_mark_eV": -7.2, "upper_mark_eV": -6.8}, "Re 5d": {"electrons_per_atom": 5.1, "centre_eV": -2.79, "lower_mark_eV": -4.2, "upper_mark_eV": -0.2}, "Br 4p": {"electrons_per_atom": 5.4, "centre_eV": -2.14, "lower_mark_eV": -4.1, "upper_mark_eV": -0.9}, "Cl 3p": {"electrons_per_atom": 5.5, "centre_eV": -2.74, "lower_mark_eV": -4.5, "upper_mark_eV": -1.2}}, "shares_within_0.3_eV_of_the_valence_band_top_percent": {"Re 5d": 51, "Br 4p": 40, "Cl 3p": 6, "the rest": 3}, "shares_within_0.3_eV_of_the_conduction_band_bottom_percent": {"Re 5d": 77, "Br 4p": 16, "Cl 3p": 3, "the rest": 4}, "shares_of_the_highest_filled_state_percent": {"Re 5d": 50, "Br 4p": 39, "Cl 3p": 10, "the rest": 1}, "shares_of_the_lowest_empty_state_percent": {"Re 5d": 78, "Br 4p": 11, "Cl 3p": 5, "the rest": 7}}, "structure": {"cell": {"a": 7.463, "c": 10.616}, "sites": [["Cs", "4b", 0, 0.5, 0], ["Re", "2a", 0, 0, 0.2508], ["Br", "2a", 0, 0, 0.0131], ["Br", "8c", 0.2392, 0.2392, 0.2503], ["Cl", "2a", 0, 0, 0.474]], "relaxed_in": "r²SCAN+rVV10", "starting_structure": "a calculated one from the Alexandria database"}, "ground_state": {"method": "r²SCAN+rVV10", "program": "our DFT code", "energy_above_hull_meV_per_atom": 3, "magnetic_order": "antiferromagnetic"}, "notes_on_the_results": {"notes": ["The highest energy at which Cs 5p holds most of the states is −6.98 eV, and the next band begins 1.70 eV above that."]}, "run_times": {"this_property": ["Our DFT code, r²SCAN+rVV10 single point with density of states (18 atoms, 48 k-points, 384-point k-mesh for the density of states, spin-polarised): 2.2 min on 16 vCPUs (Intel Xeon)."]}}